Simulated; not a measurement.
{"formula": "AgGa(SO4)2", "space_group": "C2/m", "property": "elastic stiffness", "method": {"name": "r²SCAN, from the stresses under strains of about 1% with the atoms relaxed, at 0 K", "program": "dft", "known_error": "In our tests of r²SCAN on semiconductors and insulators without moments, the bulk modulus was typically 6% from the measured one (167 crystals), and the shear modulus 4%, mostly too high (57)."}, "notes": ["The constants are the independent ones, in Voigt's notation, with x along a and y in the plane of a and b.", "The first three moduli are a polycrystal's, as Hill's means of Reuss's and Voigt's bounds, and they give the sound speeds and the Debye temperature. The hydrostatic bulk modulus is a single crystal's, in the limit of zero pressure. The minimum conductivity is Cahill's estimate of what vibrations alone would carry in the same solid fully disordered, at high temperature, and isn't the crystal's.", "An elastically stable crystal can still have unstable vibrations.", "The remaining notes are on the crystal's structure and ground state.", "r²SCAN puts Cu's and Ag's filled d levels too high, so such a compound's gap is typically 0.8 to 1.5 eV too narrow, and can close."], "caution": "Some of these results are doubtful; see the notes after them.", "values": {"bulk_modulus_GPa": 54.8, "shear_modulus_GPa": 27.9, "young_modulus_GPa": 71.6, "poisson_ratio": 0.28, "elastically_stable": true, "elastic_constants_GPa": {"C11": 110, "C12": 57.4, "C13": 28.8, "C22": 198, "C23": 43.7, "C33": 72.8, "C44": 25.4, "C55": 17.4, "C66": 39.4, "C15": -16.9, "C25": -14.1, "C35": -18.8, "C46": -10.7}, "density_g_per_cm3": 4.15, "hydrostatic_bulk_modulus_GPa": 38.4, "bulk_modulus_bounds_GPa": [38.4, 71.1], "shear_modulus_bounds_GPa": [22.7, 33.1], "universal_anisotropy_index": 3.1, "bulk_over_shear_modulus": 1.96, "young_moduli_along_x_y_z_GPa": [83.0, 155, 48.0], "linear_compressibilities_along_x_y_z_per_TPa": [8.4, 0.81, 16.9], "longitudinal_sound_speed_km_per_s": 4.71, "transverse_sound_speed_km_per_s": 2.6, "mean_sound_speed_km_per_s": 2.89, "debye_temperature_K": 373, "minimum_lattice_thermal_conductivity_W_per_m_K": 1.0}, "structure": {"cell": {"a": 7.945, "b": 5.131, "c": 7.265, "beta": 91.77}, "sites": [["Ag", "2a", 0, 0, 0], ["Ga", "2c", 0, 0, 0.5], ["S", "4i", 0.3608, 0, 0.7129], ["O", "4i", 0.2386, 0, 0.5553], ["O", "4i", 0.2874, 0, 0.8919], ["O", "8j", 0.0291, 0.2645, 0.3056]], "relaxed_in": "r²SCAN", "starting_structure": "a calculated one from the Materials Project"}, "ground_state": {"method": "r²SCAN", "program": "dft", "energy_above_hull_meV_per_atom": 0, "magnetic_order": "none"}, "notes_on_the_results": {"notes": ["The crystal is so anisotropic that its polycrystal's moduli are only a rough guide."]}, "run_times": {"this_property": ["r²SCAN relaxation in a fixed cell for the elastic constants, 9 runs (12 atoms, 128 k-points): from 9 s (2 steps) to 20 s (7 steps) on 16 vCPUs (AMD EPYC), summing to 2.2 min."]}}